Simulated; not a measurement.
{"formula": "CrB2O4", "space_group": "C2/c", "property": "orbital make-up of the electronic states", "method": {"name": "r²SCAN+U (U = 1 eV on Cr), with Löwdin's projections of the states", "program": "our DFT code", "known_error": "In our tests on eleven compounds of Cr to Ni, VASP's U, which acts on other orbitals than our DFT code's, gave the d states 1 to 9 points more of the valence edge, in one made the lowest empty state another band's, and moved the d states' centre up by up to 0.4 eV and the anion's p down by up to 0.6 in the five where those were compared, while another choice of orbitals often changes a share by 10 to 60% of itself."}, "notes": ["Our DFT code projects the states on free atoms' orbitals, made orthogonal by Löwdin's method, and our own script averages over energy, so counts and shares are approximate.", "A shell's centre is the mean energy of the middle 80% of its filled states, over all its element's atoms, and its marks are the means around their 10% and 90% points. Its count includes its share of the bonds, so a formally empty shell has one too.", "Energies are from the valence-band top, and states are counted down to −12 eV. A shell may have gaps between its marks, so its centre is a mean and needn't be a level. Weight in a distant band can pull a mark far out, and the centre too.", "The U lowers the filled states of the shell that it acts on and raises the empty ones, so these figures depend on its size.", "The shares of the highest filled and the lowest empty state are means over any states that are degenerate with them. Those within 0.3 eV can differ, since a flatter band nearby can outweigh that state.", "The rest of the states lies in shells that aren't named, such as most elements' outer s, or in no orbital, as between the atoms. Most metals' empty p shells aren't projected on, so their neighbours' counts and shares take in part of that weight.", "The remaining notes are on the crystal's structure and ground state.", "In our tests on oxides, the gap in r²SCAN with a U missed measured ones by 0.5 eV on average, and was about as often too wide as too narrow.", "r²SCAN+U can choose the wrong magnetic order, or give one to a crystal that really has none."], "caution": "Some of these results are doubtful; see the notes after them.", "structure": {"cell": {"a": 9.402, "b": 5.83, "c": 4.415, "beta": 105.65}, "sites": [["Cr", "4e", 0, 0.1679, 0.25], ["B", "8f", 0.1914, 0.3931, 0.8858], ["O", "8f", 0.1447, 0.1614, 0.9822], ["O", "8f", 0.1461, 0.4194, 0.5503]], "relaxed_in": "r²SCAN+U (U = 1 eV on Cr)", "starting_structure": "a calculated one from the Open Quantum Materials Database"}, "values": {"filled_shells": {"Cr 3d": {"electrons_per_atom": 4.4, "centre_eV": -1.91, "lower_mark_eV": -5.9, "upper_mark_eV": -0.2}, "B 2p": {"electrons_per_atom": 1.0, "centre_eV": -8.2, "lower_mark_eV": -10.2, "upper_mark_eV": -5.3}, "O 2p": {"electrons_per_atom": 4.9, "centre_eV": -6.16, "lower_mark_eV": -9.9, "upper_mark_eV": -3.4}}, "shares_within_0.3_eV_of_the_valence_band_top_percent": {"Cr 3d": 78, "O 2p": 16, "B 2p": 1, "the rest": 5}, "shares_within_0.3_eV_of_the_conduction_band_bottom_percent": {"Cr 3d": 77, "O 2p": 10, "B 2p": 2, "the rest": 12}, "shares_of_the_highest_filled_state_percent": {"Cr 3d": 75, "O 2p": 20, "the rest": 4}, "shares_of_the_lowest_empty_state_percent": {"Cr 3d": 78, "O 2p": 6, "B 2p": 3, "the rest": 13}}, "ground_state": {"method": "r²SCAN+U", "program": "our DFT code", "energy_above_hull_meV_per_atom": 70, "magnetic_order": "antiferromagnetic"}, "notes_on_the_results": {"notes": ["What a shell has below the lowest energy that is counted, as in the 2s bands of N, O and F, is left out, so its count can be short. That limit may run through a band here, so the marks and centres of B 2p may depend on it.", "The remaining notes are on the crystal's structure and ground state.", "The lowest calculated mixture of competing phases rests on the fitted energy of Cr, with which that metal's compounds are usually off by 0.1 eV for each of its atoms, and seldom by over 0.3. Alloys and other metal-rich compounds of Cr are left out in r²SCAN+U, and one of them might lower the mixture.", "The electrons with a U may settle in several states, and this is the lowest that a search found in this cell."]}, "run_times": {"this_property": ["Our DFT code, r²SCAN+U single point with density of states (14 atoms, 150 k-points, 1,872-point k-mesh for the density of states, spin-polarised): 85 s on 16 vCPUs (AMD EPYC)."]}}